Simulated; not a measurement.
{"formula": "BaSiN2", "space_group": "Pnma", "property": "electric field gradients and quadrupole couplings", "method": {"name": "r²SCAN", "program": "dft", "known_error": "In our tests on 74 crystals, 83 quadrupole couplings of various elements lay typically 10% from the measured ones, and within 25% four times in five, though small ones can be far off."}, "notes": ["The gradients are for atoms at rest. Vzz is the tensor's principal value of largest size. A coupling is the size of eQVzz/h, for the isotope's tabulated quadrupole moment Q (Stone, IAEA, INDC(NDS)-0833, 2021). A site's number counts its element's sites in the structure's order.", "The remaining notes are on the crystal's structure and ground state.", "The gap in r²SCAN is typically 20 to 30% too narrow, by our tests."], "caution": "Some of these results are doubtful; see the notes after them.", "structure": {"cell": {"a": 5.578, "b": 5.635, "c": 7.503}, "sites": [["Ba", "4c", 0.0967, 0.25, 0.3812], ["Si", "4c", 0.0506, 0.25, 0.8717], ["N", "4a", 0, 0, 0], ["N", "4c", 0.349, 0.25, 0.8055]], "relaxed_in": "r²SCAN", "starting_structure": "a guess, made by putting other elements into another crystal's structure, and relaxing or resizing it with learned potentials"}, "values": {"sites": {"Ba": {"Vzz_1e21_V_per_m2": 11.1, "asymmetry": 0.86, "isotope": "137Ba", "quadrupole_coupling_size_MHz": 63.4, "highest_NQR_line_MHz": 35.4}, "Si": {"Vzz_1e21_V_per_m2": -0.84, "asymmetry": 0.39}, "N1": {"Vzz_1e21_V_per_m2": 1.68, "asymmetry": 0.73, "Vzz_axis": "towards a neighbouring Si", "isotope": "14N", "quadrupole_coupling_size_MHz": 0.829, "highest_NQR_line_MHz": 0.773}, "N2": {"Vzz_1e21_V_per_m2": 2.48, "asymmetry": 0.18, "Vzz_axis": "towards a neighbouring Si", "isotope": "14N", "quadrupole_coupling_size_MHz": 1.23, "highest_NQR_line_MHz": 0.976}}}, "ground_state": {"method": "r²SCAN", "program": "dft", "energy_above_hull_meV_per_atom": 91, "magnetic_order": "none"}, "notes_on_the_results": {"notes": ["By Löwdin's projections, N1's p orbital along the axis of Vzz holds 1.43 electrons, and the two across it 1.54 each on average; N2's p orbital along the axis of Vzz holds 1.42 electrons, and the two across it 1.55 each on average. These counts move charge from anions to cations, so they compare only between sites with like neighbours, and to about 0.03 electron. In our tests an imbalance of under 0.2 electron followed the gradient poorly.", "Where the asymmetry is near 1, Vzz's sign and axis say little.", "The remaining notes are on the crystal's structure and ground state.", "The crystal's relaxation began in space group Pna2_1 with 16 atoms in the primitive cell, and ended within 0.03 Å of the higher symmetry of space group Pnma.", "The crystal lies 91 meV per atom above another structure of this formula, a measured one (COD 4311195) in space group Cmce."]}, "run_times": {"this_property": ["r²SCAN single point with electric field gradients (16 atoms, 180 k-points): 21 s on 4 vCPUs (AMD EPYC).", "r²SCAN single point (16 atoms, 180 k-points): 37 s on 4 vCPUs (AMD EPYC).", "Together these used 3.9 vCPU-minutes."]}}